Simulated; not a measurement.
{"formula": "KTlCuCl3", "space_group": "Cmcm", "property": "effective masses", "method": {"name": "r²SCAN+rVV10 without spin–orbit coupling or phonons, as the bare bands' conductivity masses, averaged over each edge's carriers at 300 K", "program": "The DFT code and BoltzTraP2 26.3.1", "known_error": "We have no test on bands as narrow as its holes', whose masses depend strongly on the functional, and whose real carriers often hop as small polarons, while in our tests the electrons' masses of 12 semiconductors were 8% off HSE06's."}, "notes": ["A carrier's mass is the harmonic mean over directions.", "The distance to the next band is the least at one k-point, among the states within 0.1 eV of the edge.", "Spin–orbit coupling on its heavy atoms can change the masses markedly.", "Coordinates of k are in the reciprocal axes of the conventional cell.", "The remaining notes are on the crystal's structure and ground state.", "r²SCAN binds monovalent Cu in halides too weakly against divalent Cu and the metal, by 0.3 to 0.5 eV for each Cu atom in our tests against measurement. So it makes the real CuCl, CuBr and CuI unstable, and halides with less Cu too stable.", "r²SCAN+rVV10 puts Cu's and Ag's filled d levels too high, so such a compound's gap is typically 1 to 2 eV too narrow, and can close.", "With spin–orbit coupling a gap in r²SCAN+rVV10 is usually too narrow, so it needn't be nearer the real one than the gap without."], "caution": "The crystal's structure or ground state is in some doubt; see the notes after the results.", "structure": {"cell": {"a": 3.949, "b": 20.653, "c": 7.402}, "sites": [["K", "4c", 0, 0.1766, 0.25], ["Tl", "4c", 0, 0.9815, 0.25], ["Cu", "4c", 0, 0.3559, 0.25], ["Cl", "4c", 0, 0.7909, 0.25], ["Cl", "8f", 0, 0.4087, 0.5193]], "relaxed_in": "r²SCAN+rVV10", "starting_structure": "a calculated one, made by putting other elements into a structure from the Materials Project or the Crystallography Open Database and relaxing it with the learned potential PET-OMat"}, "values": {"electron_mass_mₑ": 0.51, "electron_masses_by_direction_mₑ": {"along c": 0.42, "along a": 0.46, "along b": 0.79}, "electron_density_of_states_mass_mₑ": 0.51, "effective_density_of_conduction_states_at_300_K_per_cm3": 9.2e+18, "conduction_bottom_at": "zone-boundary point k = (0, 1, 0)", "distance_to_the_next_conduction_band_eV": 0.25, "hole_mass_mₑ": 5.0, "hole_masses_by_direction_mₑ": {"along a": 3.5, "along c": 3.7, "along b": 21}, "hole_density_of_states_mass_mₑ": 4.9, "effective_density_of_valence_states_at_300_K_per_cm3": 2.7e+20, "valence_top_at": "Γ", "distance_to_the_next_valence_band_eV": 0.07}, "ground_state": {"method": "r²SCAN+rVV10", "program": "dft", "energy_above_hull_meV_per_atom": 10, "magnetic_order": "none"}, "notes_on_the_results": {"notes": ["The remaining notes are on the crystal's structure and ground state.", "The crystal's strongest bonds, judged by their lengths, formed layers before its relaxation, and now form a three-dimensional network."]}, "run_times": {"this_property": ["r²SCAN+rVV10 single point with band energies, 5 runs (12 atoms, 36 k-points): from 5 s (bands at 51 k-points) to 15 s (bands at 135 k-points) on 16 vCPUs, summing to 50 s.", "BoltzTraP2, band interpolation and Boltzmann transport (12 atoms, 8 bands, 246 irreducible k-points): 7 s on 4 vCPUs (AMD EPYC).", "Together these used 14 vCPU-minutes."]}}